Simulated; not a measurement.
{"formula": "Cr2(SO4)3", "space_group": "R-3", "property": "shifts of the vibrations at Γ with pressure", "method": {"name": "harmonic modes at Γ, from force constants by displacements in r²SCAN+U, in cells with 2% less and more volume, with the shape and atoms relaxed, in the same magnetic order", "program": "The DFT code, with our own scripts for the modes and their slopes", "known_error": "We haven't tested a magnet's slopes against measurement, but in 14 insulators without moments, half of 62 measured slopes, all under 10 cm⁻¹ per GPa, were met within 0.4."}, "notes": ["A Grüneisen parameter is −d ln ν/d ln V, and a slope is that times the frequency over the bulk modulus, both at zero pressure and 0 K.", "In our tests, two codes' Grüneisen parameters differed by up to 0.15 for lines above 170 cm⁻¹, and mostly by up to 0.4 for those from 90 to 150, and none under 90 was compared. For a line near 90 cm⁻¹ that pressure softens fast, they were −5.9 and −4.4.", "Polar modes are taken at their transverse frequencies.", "The remaining notes are on the crystal's structure and ground state.", "In our tests on oxides, the gap in r²SCAN with a U missed measured ones by 0.5 eV on average, and was about as often too wide as too narrow.", "r²SCAN+U can choose the wrong magnetic order, or give one to a crystal that really has none."], "structure": {"cell": {"a": 8.139, "c": 22.098}, "sites": [["Cr", "6c", 0, 0, 0.1439], ["Cr", "6c", 0, 0, 0.3484], ["S", "18f", 0.0023, 0.2907, 0.7493], ["O", "18f", 0.0086, 0.8022, 0.1926], ["O", "18f", 0.0373, 0.2071, 0.0889], ["O", "18f", 0.0865, 0.2268, 0.7018], ["O", "18f", 0.0869, 0.2293, 0.4]], "relaxed_in": "r²SCAN+U (U = 1 eV on Cr)", "starting_structure": "a measured one from the Crystallography Open Database"}, "values": {"highest_mode_slope_cm-1_per_GPa": 4.3, "highest_mode_gruneisen_parameter": 0.22, "least_gruneisen_parameter_of_modes_from_50_cm-1": -0.6, "modes": [{"frequency_cm-1": 85, "symmetry": "Eg", "allowed_in": "Raman", "gruneisen_parameter": 0.2, "slope_cm-1_per_GPa": 0.3, "kinetic_energy_and_motion": "O 88%; turns SO₄ groups"}, {"frequency_cm-1": 114, "symmetry": "Eu", "allowed_in": "infrared", "gruneisen_parameter": -0.4, "slope_cm-1_per_GPa": -0.7, "kinetic_energy_and_motion": "O 85%; turns SO₄ groups"}, {"frequency_cm-1": 126, "symmetry": "Au", "allowed_in": "infrared", "gruneisen_parameter": -0.6, "slope_cm-1_per_GPa": -1.1, "kinetic_energy_and_motion": "O 85%"}, {"frequency_cm-1": 129, "symmetry": "Ag", "allowed_in": "Raman", "gruneisen_parameter": 0.2, "slope_cm-1_per_GPa": 0.4, "kinetic_energy_and_motion": "O 81%, Cr 18%; turns SO₄ groups"}, {"frequency_cm-1": 131, "symmetry": "Eg", "allowed_in": "Raman", "gruneisen_parameter": -0.3, "slope_cm-1_per_GPa": -0.7, "kinetic_energy_and_motion": "O 74%, S 19%; shifts SO₄ groups"}, {"frequency_cm-1": 155, "symmetry": "Au", "allowed_in": "infrared", "gruneisen_parameter": 1.1, "slope_cm-1_per_GPa": 2.8, "kinetic_energy_and_motion": "O 70%, S 25%; shifts SO₄ groups"}, {"frequency_cm-1": 164, "symmetry": "Eu", "allowed_in": "infrared", "gruneisen_parameter": 0.2, "slope_cm-1_per_GPa": 0.5, "kinetic_energy_and_motion": "O 73%, S 16%"}, {"frequency_cm-1": 167, "symmetry": "Eg", "allowed_in": "Raman", "gruneisen_parameter": 1.0, "slope_cm-1_per_GPa": 2.5, "kinetic_energy_and_motion": "O 76%, Cr 17%; turns SO₄ groups"}, {"frequency_cm-1": 172, "symmetry": "Ag", "allowed_in": "Raman", "gruneisen_parameter": -0.18, "slope_cm-1_per_GPa": -0.5, "kinetic_energy_and_motion": "O 49%, Cr 28%, S 23%"}, {"frequency_cm-1": 178, "symmetry": "Ag", "allowed_in": "Raman", "gruneisen_parameter": 1.15, "slope_cm-1_per_GPa": 3.2, "kinetic_energy_and_motion": "O 67%, S 29%; shifts SO₄ groups"}, {"frequency_cm-1": 192, "symmetry": "Eg", "allowed_in": "Raman", "gruneisen_parameter": 0.26, "slope_cm-1_per_GPa": 0.8, "kinetic_energy_and_motion": "O 45%, Cr 32%, S 23%; shifts SO₄ groups"}, {"frequency_cm-1": 199, "symmetry": "Eu", "allowed_in": "infrared", "gruneisen_parameter": -0.07, "slope_cm-1_per_GPa": -0.2, "kinetic_energy_and_motion": "O 84%; turns SO₄ groups"}, {"frequency_cm-1": 208, "symmetry": "Eg", "allowed_in": "Raman", "gruneisen_parameter": 2.04, "slope_cm-1_per_GPa": 6.6, "kinetic_energy_and_motion": "O 78%"}, {"frequency_cm-1": 211, "symmetry": "Ag", "allowed_in": "Raman", "gruneisen_parameter": 2.34, "slope_cm-1_per_GPa": 7.7, "kinetic_energy_and_motion": "O 85%; turns SO₄ groups"}, {"frequency_cm-1": 213, "symmetry": "Au", "allowed_in": "infrared", "gruneisen_parameter": 0.86, "slope_cm-1_per_GPa": 2.9, "kinetic_energy_and_motion": "O 90%; turns SO₄ groups"}, {"frequency_cm-1": 222, "symmetry": "Ag", "allowed_in": "Raman", "gruneisen_parameter": 2.76, "slope_cm-1_per_GPa": 9.6, "kinetic_energy_and_motion": "O 82%"}, {"frequency_cm-1": 228, "symmetry": "Eu", "allowed_in": "infrared", "gruneisen_parameter": 1.22, "slope_cm-1_per_GPa": 4.4, "kinetic_energy_and_motion": "O 85%; turns SO₄ groups"}, {"frequency_cm-1": 242, "symmetry": "Au", "allowed_in": "infrared", "gruneisen_parameter": 0.88, "slope_cm-1_per_GPa": 3.4, "kinetic_energy_and_motion": "O 89%; turns SO₄ groups"}, {"frequency_cm-1": 271, "symmetry": "Eu", "allowed_in": "infrared", "gruneisen_parameter": 1.27, "slope_cm-1_per_GPa": 5.4, "kinetic_energy_and_motion": "O 67%, Cr 19%"}, {"frequency_cm-1": 279, "symmetry": "Ag", "allowed_in": "Raman", "gruneisen_parameter": 0.9, "slope_cm-1_per_GPa": 3.9, "kinetic_energy_and_motion": "Cr 58%, O 40%"}, {"frequency_cm-1": 283, "symmetry": "Eg", "allowed_in": "Raman", "gruneisen_parameter": 1.05, "slope_cm-1_per_GPa": 4.7, "kinetic_energy_and_motion": "O 83%"}, {"frequency_cm-1": 287, "symmetry": "Au", "allowed_in": "infrared", "gruneisen_parameter": 0.88, "slope_cm-1_per_GPa": 4.0, "kinetic_energy_and_motion": "O 72%, S 25%; shifts SO₄ groups"}, {"frequency_cm-1": 319, "symmetry": "Ag", "allowed_in": "Raman", "gruneisen_parameter": 0.71, "slope_cm-1_per_GPa": 3.5, "kinetic_energy_and_motion": "O 66%, Cr 17%, S 17%"}, {"frequency_cm-1": 321, "symmetry": "Eu", "allowed_in": "infrared", "gruneisen_parameter": 0.85, "slope_cm-1_per_GPa": 4.3, "kinetic_energy_and_motion": "Cr 50%, O 44%"}, {"frequency_cm-1": 333, "symmetry": "Au", "allowed_in": "infrared", "gruneisen_parameter": 0.69, "slope_cm-1_per_GPa": 3.6, "kinetic_energy_and_motion": "Cr 59%, O 40%"}, {"frequency_cm-1": 337, "symmetry": "Eg", "allowed_in": "Raman", "gruneisen_parameter": 1.08, "slope_cm-1_per_GPa": 5.7, "kinetic_energy_and_motion": "O 50%, Cr 45%"}, {"frequency_cm-1": 350, "symmetry": "Ag", "allowed_in": "Raman", "gruneisen_parameter": 0.94, "slope_cm-1_per_GPa": 5.2, "kinetic_energy_and_motion": "O 50%, Cr 42%"}, {"frequency_cm-1": 359, "symmetry": "Eg", "allowed_in": "Raman", "gruneisen_parameter": 0.97, "slope_cm-1_per_GPa": 5.5, "kinetic_energy_and_motion": "Cr 57%, O 39%"}, {"frequency_cm-1": 365, "symmetry": "Au", "allowed_in": "infrared", "gruneisen_parameter": 0.76, "slope_cm-1_per_GPa": 4.3, "kinetic_energy_and_motion": "O 50%, Cr 46%"}, {"frequency_cm-1": 372, "symmetry": "Eu", "allowed_in": "infrared", "gruneisen_parameter": 1.07, "slope_cm-1_per_GPa": 6.2, "kinetic_energy_and_motion": "Cr 53%, O 42%; stretches Cr–O"}, {"frequency_cm-1": 435, "symmetry": "Eu", "allowed_in": "infrared", "gruneisen_parameter": 0.37, "slope_cm-1_per_GPa": 2.5, "kinetic_energy_and_motion": "O 96%; bends SO₄ groups"}, {"frequency_cm-1": 456, "symmetry": "Eg", "allowed_in": "Raman", "gruneisen_parameter": 0.38, "slope_cm-1_per_GPa": 2.7, "kinetic_energy_and_motion": "O 94%; bends SO₄ groups"}, {"frequency_cm-1": 463, "symmetry": "Ag", "allowed_in": "Raman", "gruneisen_parameter": 0.35, "slope_cm-1_per_GPa": 2.6, "kinetic_energy_and_motion": "O 95%; bends SO₄ groups"}, {"frequency_cm-1": 467, "symmetry": "Eu", "allowed_in": "infrared", "gruneisen_parameter": 0.63, "slope_cm-1_per_GPa": 4.7, "kinetic_energy_and_motion": "O 93%; bends SO₄ groups"}, {"frequency_cm-1": 469, "symmetry": "Au", "allowed_in": "infrared", "gruneisen_parameter": 0.48, "slope_cm-1_per_GPa": 3.5, "kinetic_energy_and_motion": "O 86%; bends SO₄ groups"}, {"frequency_cm-1": 471, "symmetry": "Ag", "allowed_in": "Raman", "gruneisen_parameter": 0.68, "slope_cm-1_per_GPa": 5.0, "kinetic_energy_and_motion": "O 97%; bends SO₄ groups"}, {"frequency_cm-1": 485, "symmetry": "Eg", "allowed_in": "Raman", "gruneisen_parameter": 0.73, "slope_cm-1_per_GPa": 5.5, "kinetic_energy_and_motion": "O 89%; bends SO₄ groups"}, {"frequency_cm-1": 494, "symmetry": "Au", "allowed_in": "infrared", "gruneisen_parameter": 0.75, "slope_cm-1_per_GPa": 5.8, "kinetic_energy_and_motion": "O 83%, Cr 16%; bends SO₄ groups"}, {"frequency_cm-1": 587, "symmetry": "Eu", "allowed_in": "infrared", "gruneisen_parameter": 0.23, "slope_cm-1_per_GPa": 2.1, "kinetic_energy_and_motion": "O 67%, S 31%; bends SO₄ groups"}, {"frequency_cm-1": 593, "symmetry": "Eg", "allowed_in": "Raman", "gruneisen_parameter": 0.29, "slope_cm-1_per_GPa": 2.7, "kinetic_energy_and_motion": "O 68%, S 30%; bends SO₄ groups"}, {"frequency_cm-1": 601, "symmetry": "Ag", "allowed_in": "Raman", "gruneisen_parameter": 0.27, "slope_cm-1_per_GPa": 2.5, "kinetic_energy_and_motion": "O 73%, S 27%; bends SO₄ groups"}, {"frequency_cm-1": 602, "symmetry": "Au", "allowed_in": "infrared", "gruneisen_parameter": 0.38, "slope_cm-1_per_GPa": 3.6, "kinetic_energy_and_motion": "O 66%, S 29%; bends SO₄ groups"}, {"frequency_cm-1": 618, "symmetry": "Eu", "allowed_in": "infrared", "gruneisen_parameter": 0.51, "slope_cm-1_per_GPa": 4.9, "kinetic_energy_and_motion": "O 69%, S 27%; bends SO₄ groups"}, {"frequency_cm-1": 619, "symmetry": "Au", "allowed_in": "infrared", "gruneisen_parameter": 0.45, "slope_cm-1_per_GPa": 4.3, "kinetic_energy_and_motion": "O 71%, S 28%; bends SO₄ groups"}, {"frequency_cm-1": 628, "symmetry": "Eg", "allowed_in": "Raman", "gruneisen_parameter": 0.56, "slope_cm-1_per_GPa": 5.5, "kinetic_energy_and_motion": "O 72%, S 22%; bends SO₄ groups"}, {"frequency_cm-1": 630, "symmetry": "Ag", "allowed_in": "Raman", "gruneisen_parameter": 0.55, "slope_cm-1_per_GPa": 5.4, "kinetic_energy_and_motion": "O 69%, S 23%; bends SO₄ groups"}, {"frequency_cm-1": 658, "symmetry": "Au", "allowed_in": "infrared", "gruneisen_parameter": 0.32, "slope_cm-1_per_GPa": 3.3, "kinetic_energy_and_motion": "O 69%, S 30%; bends SO₄ groups"}, {"frequency_cm-1": 664, "symmetry": "Eg", "allowed_in": "Raman", "gruneisen_parameter": 0.34, "slope_cm-1_per_GPa": 3.6, "kinetic_energy_and_motion": "O 68%, S 28%; bends SO₄ groups"}, {"frequency_cm-1": 681, "symmetry": "Eu", "allowed_in": "infrared", "gruneisen_parameter": 0.38, "slope_cm-1_per_GPa": 4.1, "kinetic_energy_and_motion": "O 69%, S 24%; bends SO₄ groups"}, {"frequency_cm-1": 689, "symmetry": "Ag", "allowed_in": "Raman", "gruneisen_parameter": 0.39, "slope_cm-1_per_GPa": 4.2, "kinetic_energy_and_motion": "O 70%, S 23%; bends SO₄ groups"}, {"frequency_cm-1": 1052, "symmetry": "Eu", "allowed_in": "infrared", "gruneisen_parameter": 0.2, "slope_cm-1_per_GPa": 3.3, "kinetic_energy_and_motion": "O 89%; stretches S–O"}, {"frequency_cm-1": 1054, "symmetry": "Eg", "allowed_in": "Raman", "gruneisen_parameter": 0.22, "slope_cm-1_per_GPa": 3.6, "kinetic_energy_and_motion": "O 89%; stretches S–O"}, {"frequency_cm-1": 1055, "symmetry": "Au", "allowed_in": "infrared", "gruneisen_parameter": 0.17, "slope_cm-1_per_GPa": 2.8, "kinetic_energy_and_motion": "O 90%; stretches S–O"}, {"frequency_cm-1": 1067, "symmetry": "Ag", "allowed_in": "Raman", "gruneisen_parameter": 0.2, "slope_cm-1_per_GPa": 3.4, "kinetic_energy_and_motion": "O 89%; stretches S–O"}, {"frequency_cm-1": 1089, "symmetry": "Eg", "allowed_in": "Raman", "gruneisen_parameter": 0.26, "slope_cm-1_per_GPa": 4.5, "kinetic_energy_and_motion": "O 69%, S 31%; stretches S–O antisymmetrically"}, {"frequency_cm-1": 1090, "symmetry": "Eu", "allowed_in": "infrared", "gruneisen_parameter": 0.23, "slope_cm-1_per_GPa": 3.9, "kinetic_energy_and_motion": "O 64%, S 36%; stretches S–O antisymmetrically"}, {"frequency_cm-1": 1099, "symmetry": "Ag", "allowed_in": "Raman", "gruneisen_parameter": 0.21, "slope_cm-1_per_GPa": 3.7, "kinetic_energy_and_motion": "O 67%, S 32%; stretches S–O antisymmetrically"}, {"frequency_cm-1": 1099, "symmetry": "Au", "allowed_in": "infrared", "gruneisen_parameter": 0.24, "slope_cm-1_per_GPa": 4.1, "kinetic_energy_and_motion": "O 66%, S 34%; stretches S–O antisymmetrically"}, {"frequency_cm-1": 1114, "symmetry": "Eu", "allowed_in": "infrared", "gruneisen_parameter": 0.37, "slope_cm-1_per_GPa": 6.4, "kinetic_energy_and_motion": "O 65%, S 35%; stretches S–O antisymmetrically"}, {"frequency_cm-1": 1124, "symmetry": "Eg", "allowed_in": "Raman", "gruneisen_parameter": 0.25, "slope_cm-1_per_GPa": 4.3, "kinetic_energy_and_motion": "O 59%, S 40%; stretches S–O antisymmetrically"}, {"frequency_cm-1": 1126, "symmetry": "Eu", "allowed_in": "infrared", "gruneisen_parameter": 0.27, "slope_cm-1_per_GPa": 4.8, "kinetic_energy_and_motion": "O 59%, S 41%; stretches S–O antisymmetrically"}, {"frequency_cm-1": 1130, "symmetry": "Ag", "allowed_in": "Raman", "gruneisen_parameter": 0.33, "slope_cm-1_per_GPa": 5.9, "kinetic_energy_and_motion": "O 59%, S 41%; stretches S–O antisymmetrically"}, {"frequency_cm-1": 1139, "symmetry": "Eg", "allowed_in": "Raman", "gruneisen_parameter": 0.39, "slope_cm-1_per_GPa": 7.0, "kinetic_energy_and_motion": "O 60%, S 40%; stretches S–O antisymmetrically"}, {"frequency_cm-1": 1232, "symmetry": "Au", "allowed_in": "infrared", "gruneisen_parameter": 0.15, "slope_cm-1_per_GPa": 3.0, "kinetic_energy_and_motion": "O 62%, S 38%; stretches S–O antisymmetrically"}, {"frequency_cm-1": 1263, "symmetry": "Ag", "allowed_in": "Raman", "gruneisen_parameter": 0.18, "slope_cm-1_per_GPa": 3.6, "kinetic_energy_and_motion": "O 60%, S 40%; stretches S–O antisymmetrically"}, {"frequency_cm-1": 1264, "symmetry": "Au", "allowed_in": "infrared", "gruneisen_parameter": 0.22, "slope_cm-1_per_GPa": 4.3, "kinetic_energy_and_motion": "O 62%, S 38%; stretches S–O antisymmetrically"}], "bulk_modulus_GPa": 64, "percent_change_of_axes_for_1_percent_of_volume": {"a": 0.37, "c": 0.26}}, "ground_state": {"method": "r²SCAN+U", "program": "dft", "energy_above_hull_meV_per_atom": 0, "magnetic_order": "antiferromagnetic"}, "notes_on_the_results": {"notes": ["A separate calculation of its harmonic spectrum, by frozen waves, found no imaginary mode at its own wavevectors."]}, "run_times": {"this_property": ["r²SCAN+U relaxation in a fixed cell, 5 runs (34 atoms, 98 k-points, spin-polarised): from 43 s (2 steps) to 97 s (6 steps) on 16 vCPUs (AMD EPYC), summing to 5.9 min.", "r²SCAN+U finite-difference Γ-point phonons with their ground state, 3 runs (34 atoms, 25 k-points, spin-polarised): 13 to 17 min each on 16 vCPUs (AMD EPYC), summing to 44 min.", "Together these used 13 vCPU-hours."]}}